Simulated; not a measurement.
{"series": "CHC* → CH* + C* on Ru(0001)", "what_changes": "the layer that covers the face", "about": "These values are gathered from the members' own records, and the series may have further members that aren't given here. A pair of members is compared in the methods that have both. The methods disagree on it if two put it in opposite orders, each by more than any stated margin, and it's otherwise too close to tell if one is within that margin. Signs are counted likewise. A percentage is null where the mean size is within the margin. Agreement between methods doesn't show that they're right.", "quantities": [{"quantity": "the top above the reactants, in eV", "methods_and_checks": ["Plane-wave PAW DFT. rev-vdW-DF2 made the structures and vibrations, from starts that learned potentials proposed, and r²SCAN+rVV10, optB88-vdW and RPBE are single points on those structures. optB88-vdW is close kin to rev-vdW-DF2, so their agreement shows little. RPBE has no dispersion, so it binds large fragments too weakly, to the slab and to each other. A star marks what is adsorbed. Energies are electronic, with no zero-point energy unless they say so. PET-MAD ran with D3 dispersion. A covered cell keeps its whole layer, and no barrier to getting through that is counted. Against 15 barriers of small molecules on Ru, Rh, Ir and NiAl, derived from measurements (three are those of functionals that match molecular beams, one of them RPBE), the mean absolute error was 0.41 eV (46% of the mean size) in rev-vdW-DF2, 0.50 (55%) in r²SCAN+rVV10, 0.35 (39%) in optB88-vdW and 0.16 (18%) in RPBE. On average rev-vdW-DF2 put the 7 from the gas 0.56 eV (77%) too low, the 5 splittings on the surface 0.29 eV (31%) too low and the 3 recombinations 0.28 eV (22%) too high. In rev-vdW-DF2, 29 differences between them of over 0.2 eV (0.87 on average) were 58% off, and 86% had the right sign. So rev-vdW-DF2 missed our pass mark (0.2 eV and 25%, with differences under 50% off and 85% right in sign). RPBE met it. Trends between faces are barely tested. No measured case had a halogen, a precursor or a large ligand, or was on Mo or a silicide. That check is of clean faces. Among spectators only two values were checked, water's binding among O on Ru and CO's barrier to burning among O on Rh (with 0.44 of a layer, against the measured 0.5), and the mean absolute error was 0.18 eV (20% of the mean size) in rev-vdW-DF2, 0.33 (37%) in r²SCAN+rVV10, 0.18 (21%) in optB88-vdW and 0.27 (30%) in RPBE. These are too few for a pass."], "members": [{"member": "none", "rev-vdW-DF2": 1.04, "r²SCAN+rVV10": 1.07, "optB88-vdW": 1.03, "RPBE": 1.05}, {"member": "CN*, 4 in the cell, or 3.9 a nm²", "rev-vdW-DF2": 1.06, "r²SCAN+rVV10": 1.08, "optB88-vdW": 1.03, "RPBE": 1.06}, {"member": "CO*, 4 in the cell, or 3.9 a nm²", "rev-vdW-DF2": 1.1, "r²SCAN+rVV10": 1.1, "optB88-vdW": 1.04, "RPBE": 1.0}, {"member": "N*, 4 in the cell, or 3.9 a nm²", "note": "Its own record lists doubts. ", "rev-vdW-DF2": 1.2, "r²SCAN+rVV10": 1.25, "optB88-vdW": 1.21, "RPBE": 1.22}, {"member": "O*, 4 in the cell, or 3.9 a nm²", "rev-vdW-DF2": 1.23, "r²SCAN+rVV10": 1.3, "optB88-vdW": 1.23, "RPBE": 1.23}, {"member": "I*, 6 in the cell, or 5.9 a nm²", "rev-vdW-DF2": 1.13, "r²SCAN+rVV10": 1.18, "optB88-vdW": 1.15, "RPBE": 1.15}], "agreement": {"margin": 0.05, "all methods but RPBE": {"on_each_member's_sign": {"agree": 6, "disagree": 0}, "on_each_pair's_order": {"agree": 10, "disagree": 0, "too_close_to_tell": 5}}, "all methods": {"on_each_member's_sign": {"agree": 6, "disagree": 0}, "on_each_pair's_order": {"agree": 10, "disagree": 0, "too_close_to_tell": 5}}, "r²SCAN+rVV10 against rev-vdW-DF2": {"on_each_member's_sign": {"agree": 6, "disagree": 0}, "on_each_pair's_order": {"agree": 10, "disagree": 0, "too_close_to_tell": 5}, "mean_difference": 0.0367, "mean_absolute_difference_as_percent_of_the_mean_size": 3.3, "mean_absolute_difference_in_changes_between_members_as_percent_of_their_mean_size": 32.9}, "optB88-vdW against rev-vdW-DF2": {"on_each_member's_sign": {"agree": 6, "disagree": 0}, "on_each_pair's_order": {"agree": 10, "disagree": 0, "too_close_to_tell": 5}, "mean_difference": -0.0117, "mean_absolute_difference_as_percent_of_the_mean_size": 1.9, "mean_absolute_difference_in_changes_between_members_as_percent_of_their_mean_size": 37.9}, "RPBE against rev-vdW-DF2": {"on_each_member's_sign": {"agree": 6, "disagree": 0}, "on_each_pair's_order": {"agree": 10, "disagree": 0, "too_close_to_tell": 5}, "mean_difference": -0.00833, "mean_absolute_difference_as_percent_of_the_mean_size": 2.2, "mean_absolute_difference_in_changes_between_members_as_percent_of_their_mean_size": 47.9}}}]}